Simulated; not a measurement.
{"formula": "LaYRh2Ga2", "space_group": "P-3m1", "property": "orbital make-up of the electronic states", "method": {"name": "r²SCAN, with Löwdin's projections of the states", "program": "our DFT code", "known_error": "In our tests on 61 crystals, our DFT code and VASP agreed within 0.05 eV on a centre and 1 point on a share nine times in ten, but another choice of orbitals often changes a share by 10 to 60% of itself, and typically moves a centre by 0.1 eV, or by 0.3 for an early metal's d and 0.7 for a metal's p."}, "notes": ["Our DFT code projects the states on free atoms' orbitals, made orthogonal by Löwdin's method, and our own script averages over energy, so counts and shares are approximate.", "A shell's centre is the mean energy of the middle 80% of its filled states, over all its element's atoms, and its marks are the means around their 10% and 90% points. Its count includes its share of the bonds, so a formally empty shell has one too.", "Energies are from the Fermi level, and states are counted down to −12 eV, or −17 for La 5d, Y 4d, Ga 4s and Ga 4p. A shell may have gaps between its marks, so its centre is a mean and needn't be a level. Weight in a distant band can pull a mark far out, and the centre too.", "Densities of states are of both spins, and are converged to about 5%, except beside narrow peaks and in dips. Those at the Fermi level are averaged over about 0.1 eV, so beside a steep edge they take in its tail.", "The rest of the states lies in shells that aren't named, such as most elements' outer s, or in no orbital, as between the atoms. Most metals' empty p shells aren't projected on, so their neighbours' counts and shares take in part of that weight.", "The d shells of La and Y are wide enough to take in part of the neighbours' states, so their weight in the filled states and at the Fermi level can be too high.", "The f shell of La is empty in the free atom, so its count is mixed in from other states, and its weight in the filled states and at the Fermi level depends much on the projection."], "values": {"filled_shells": {"La 5d": {"electrons_per_atom": 2.0, "centre_eV": -2.27, "lower_mark_eV": -5.8, "upper_mark_eV": -0.3}, "La 4f": {"electrons_per_atom": 0.2, "centre_eV": -1.61, "lower_mark_eV": -3.8, "upper_mark_eV": -0.2}, "Y 4d": {"electrons_per_atom": 2.0, "centre_eV": -2.6, "lower_mark_eV": -6.4, "upper_mark_eV": -0.4}, "Rh 4d": {"electrons_per_atom": 8.4, "centre_eV": -2.34, "lower_mark_eV": -3.5, "upper_mark_eV": -1.3}, "Ga 4s": {"electrons_per_atom": 1.2, "centre_eV": -6.66, "lower_mark_eV": -7.5, "upper_mark_eV": -2.9}, "Ga 4p": {"electrons_per_atom": 2.1, "centre_eV": -2.45, "lower_mark_eV": -3.8, "upper_mark_eV": -0.3}}, "states_at_the_fermi_level_per_eV_per_atom": 0.57, "mean_states_per_eV_per_atom_in_ranges_from_the_fermi_level": {"−1.5 to 0 eV": 0.56, "−0.3 to 0 eV": 0.6, "0 to 0.3 eV": 0.61, "0 to 1.5 eV": 0.68}, "shares_at_the_fermi_level_percent": {"Ga 4p": 32, "Rh 4d": 23, "La 5d": 17, "Y 4d": 15, "La 4f": 3, "Ga 4s": 2, "the rest": 7}, "states_at_the_fermi_level_per_eV_per_atom_of_its_element": {"La 5d": 0.57, "La 4f": 0.086, "Y 4d": 0.53, "Rh 4d": 0.4, "Ga 4s": 0.042, "Ga 4p": 0.55}}, "structure": {"cell": {"a": 4.348, "c": 7.675}, "sites": [["La", "1a", 0, 0, 0], ["Y", "1b", 0, 0, 0.5], ["Rh", "2d", "1/3", "2/3", 0.2758], ["Ga", "2d", "1/3", "2/3", 0.7248]], "relaxed_in": "r²SCAN", "starting_structure": "a calculated one from the Alexandria database"}, "ground_state": {"method": "r²SCAN", "program": "our DFT code", "energy_above_hull_meV_per_atom": 54, "magnetic_order": "none"}, "notes_on_the_results": {"notes": ["Within 1.5 eV of the Fermi level the density of states, per eV and atom and averaged over about 0.1 eV, is highest (1.02) at +0.60 eV. It stays above half of that from −0.62 to +1.23 eV. Within 1.5 eV of the Fermi level it is lowest (0.32) at −0.85 eV."]}, "run_times": {"this_property": ["Our DFT code, r²SCAN single point with density of states (6 atoms, 500 k-points, 2,601-point k-mesh for the density of states): 13 s on 16 vCPUs (AMD EPYC)."]}}